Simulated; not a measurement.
{"formula": "Ba2PdSn", "space_group": "R3m", "property": "Bader charges", "method": {"name": "r²SCAN+rVV10, with Bader's analysis of the density", "program": "our DFT code", "known_error": "In our tests on over 100 crystals, our DFT code's and VASP's mean charges of an element differed by 0.01 e in the median, and by about 0.3 e at most, in perchlorates, where our DFT code's match a calculation with all the electrons."}, "notes": ["A Bader charge is not an oxidation state: in a salt it's usually smaller, and in an alloy it also counts how the atoms share the space.", "Our own script averages the atoms' charges, and gives any maximum of the density on a bond between two like atoms of a non-metal or metalloid to those atoms.", "The values leave out spin–orbit coupling."], "caution": "Some of these results are doubtful; see the notes after them.", "structure": {"cell": {"a": 4.73, "c": 26.259}, "sites": [["Ba", "3a", 0, 0, 0], ["Ba", "3a", 0, 0, 0.1623], ["Pd", "3a", 0, 0, 0.4142], ["Sn", "3a", 0, 0, 0.7481]], "relaxed_in": "r²SCAN+rVV10", "starting_structure": "a calculated one from the Alexandria database"}, "values": {"mean_charges_e": null}, "ground_state": {"method": "r²SCAN+rVV10", "program": "our DFT code", "energy_above_hull_meV_per_atom": 126, "magnetic_order": "ferromagnetic", "kind_of_order_is_decided_in_this_method": false}, "notes_on_the_results": {"notes": ["A run for this analysis departs from the ground state's: a moment differs by 0.36 μB. So one of the two isn't converged, or they are in different states. For that reason its figures, which follow, don't count as the crystal's values.", "Bader charges, in e, as each element's mean: Ba +0.92, Pd −1.05 and Sn −0.78.", "The atoms' regions have mean volumes, in Å³, of: Ba 50.5, Pd 30.4 and Sn 38.2.", "The remaining notes are on the crystal's structure and ground state.", "The magnetic order is undecided, since no order with opposed spins was tried. DFT often gives a metal weak moments that the real one lacks, so this one's may not be real."]}, "run_times": {"this_property": ["Our DFT code, r²SCAN+rVV10 single point with Bader charges (4 atoms, 1,372 k-points, spin-polarised): 56 s on 16 vCPUs (AMD EPYC)."]}}